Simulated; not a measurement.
{"formula": "YGaAl2", "space_group": "Cmcm", "property": "plasma frequency and Fermi velocity", "method": {"name": "r²SCAN", "program": "The DFT code and BoltzTraP2 26.3.1", "known_error": "In our tests on 28 metals, its plasma frequencies missed the measured ones by 13% in the median and were mostly too high, most of all in the magnets Fe and FeSn, at 1.7 and 2.6 times the measured."}, "notes": ["BoltzTraP2 interpolated the bands from 3847 irreducible k-points. The sums over the Fermi surface are at 300 K, without spin–orbit coupling. The plasma frequency is Drude's, unscreened. All electrons are taken to have one mean free path λ, which isn't calculated. Correlations that make electrons heavier are left out."], "caution": "The crystal's structure or ground state is in some doubt; see the notes after the results.", "values": {"plasma_frequency_eV": 4.45, "rms_fermi_velocity_1e5_m_per_s": 5.12, "resistivity_times_mean_free_path_1e-16_ohm_m2": 13.7, "lowest_plasma_frequency_eV": 4.04, "highest_plasma_frequency_eV": 4.75, "resistivity_times_mean_free_path_along_best_axis_1e-16_ohm_m2": 12.2, "resistivity_times_mean_free_path_along_worst_axis_1e-16_ohm_m2": 16.8}, "structure": {"cell": {"a": 5.754, "b": 9.95, "c": 5.734}, "sites": [["Y", "4c", 0, 0.2503, 0.25], ["Ga", "4c", 0, 0.667, 0.25], ["Al", "8e", 0.2358, 0, 0]], "relaxed_in": "r²SCAN", "starting_structure": "a calculated one from the Alexandria database"}, "ground_state": {"method": "r²SCAN", "program": "dft", "energy_above_hull_meV_per_atom": 129, "magnetic_order": "none"}, "notes_on_the_results": {"notes": ["The plasma frequency is 4.75 eV along c, 4.54 along a and 4.04 along b, with a root mean square of 4.45. On their own k-mesh, these sums have 0.59 states per eV and atom at the Fermi level.", "The resistivity times λ is 12.2 × 10⁻¹⁶ Ω m² along c, 12.8 along a and 16.8 along b, with a harmonic mean of 13.7.", "The remaining notes are on the crystal's structure and ground state.", "Another structure of this formula, one from Alexandria in space group P4/mmm, lies 67 meV per atom below the crystal."]}, "run_times": {"this_property": ["r²SCAN single point with band energies (8 atoms, 256 k-points, bands at 84 k-points): 17 s on 4 vCPUs (Intel Xeon).", "r²SCAN single point with band energies, 9 runs (8 atoms, 256 k-points): from 9 s (bands at 240 k-points) to 85 s (bands at 1,924 k-points) on 16 vCPUs (Intel Xeon), summing to 3.8 min.", "BoltzTraP2, band interpolation and Boltzmann transport, 4 runs (8 atoms, 6 bands): from 5 s (84 irreducible k-points) to 13 s (1,503 irreducible k-points) on 4 vCPUs (AMD EPYC), summing to 30 s.", "BoltzTraP2, band interpolation and Boltzmann transport (8 atoms, 6 bands, 3,847 irreducible k-points): 44 s on 32 vCPUs (Intel Xeon).", "Together these used 88 vCPU-minutes."]}}